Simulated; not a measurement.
{"formula": "BaSrRu2Si2", "space_group": "P4mm", "property": "optical response and colour of a metal", "method": {"name": "r²SCAN+rVV10", "program": "dft", "known_error": "In our tests on 21 metals, its reflectance near 633 nm missed the measured one by 4 percentage points in the median, but by 19 to 28 in copper, TiN and AuAl₂, and in an earlier test by 38 in VN."}, "notes": ["The spectrum is that of independent particles, without local fields or spin–orbit coupling. The free electrons' damping isn't calculated, but taken as 0.1 eV. The transitions between bands are smeared by 0.1 eV, and their lifetimes, which would smooth peaks and dips, are left out.", "A reflectance is a flat surface's at normal incidence, and the colour is that of its mirror reflection in daylight. They and ε are means over polarisations. The film is free-standing and has that mean ε, and the sunlight is AM1.5G. The sphere is far smaller than the wavelength, and a value for a range is a mean over photon energy. The dip is the lowest clear local minimum from 390 to 750 nm, and its place is only rough.", "Local fields would change ε most for light polarised perpendicular to its layers.", "The lowest plasmon is taken as the first energy at which ε₁ rises through zero with an ε₂ under 2, or under 5 if that zero is sharp. The strongest peak of energy loss can lie far higher. Over 8 eV ε₁ often grazes zero, so the plasmon can be many eV wide, and another zero could have counted. Its energy hasn't been tested against measurement."], "values": {"unscreened_plasma_energy_of_free_electrons_eV": 2.01, "least_unscreened_plasma_energy_over_polarisations_eV": 1.7, "polarisation_of_plasmon_and_onset": "across c", "lowest_plasmon_eV": 12.1, "interband_onset_eV": null, "reflectance_percent": {"450 nm": 37, "550 nm": 33, "633 nm": 31, "650 nm": 30}, "permittivity_at_633_nm": {"ε1": 4.7, "ε2": 8.3}, "dip_in_reflectance": {"wavelength_nm": 700, "reflectance_percent": 26}, "interband_ε2": {"0.5 eV": 37, "0.75 eV": 31, "1 eV": 20, "1.25 eV": 13, "1.5 eV": 9.1, "2 eV": 8.7, "3 eV": 6.8, "5 eV": 5.0}, "colour_CIELAB": {"L*": 64, "a*": 2, "b*": -5, "C*": 5}, "sunlight_absorbed_by_an_opaque_piece_percent": 58, "daylight_through_a_10_nm_film_percent": 46, "width_of_hyperbolic_range_eV": 0.0, "absorption_of_a_small_sphere_in_water_um2_per_um3": {"400 to 700 nm": 20, "700 to 1350 nm": 13}, "mean_interband_ε2_from_800_to_2500_nm": 21}, "structure": {"cell": {"a": 4.26, "c": 8.863}, "sites": [["Ba", "1a", 0, 0, 0], ["Sr", "1b", 0.5, 0.5, 0.4257], ["Ru", "2c", 0.5, 0, 0.6994], ["Si", "1a", 0, 0, 0.5844], ["Si", "1b", 0.5, 0.5, 0.8166]], "relaxed_in": "r²SCAN+rVV10", "starting_structure": "a calculated one from the Open Quantum Materials Database"}, "ground_state": {"method": "r²SCAN+rVV10", "program": "dft", "energy_above_hull_meV_per_atom": 2, "magnetic_order": "none"}, "notes_on_the_results": {"notes": ["The free electrons' plasma energy is 2.01 eV (2.2 across c and 1.7 along c). The plasmon is given for light polarised across c, where the crystal conducts best. That polarisation's ε₁ first rises through zero at 0.57 eV, but with an ε₂ of 27 that is too damped to count as a plasmon. The lowest zero that is sharp, or has little loss, is the plasmon at 12.10 eV. By axis, the lowest plasmons are: none under 8 eV (a zero at 0.57 eV is too damped) across c and 1.69 eV (a zero at 0.16 eV is too damped) along c.", "Up to 8 eV, the mean ε₂ of the transitions between bands has local peaks of 9.4 at 2.6 eV and 8.0 at 4.0 eV. For light polarised across c, the ε₂ of the transitions between bands is already over 1 at 0.3 eV, the lowest energy that is looked at, so no onset is given. A clear window, in which it stays under 1 just above the plasmon, is looked for only where the plasmon lies under 5 eV.", "At 633 nm, by axis, ε is 5.3 + 11i across c and 3.6 + 3.8i along c. Depending on the polarisation, it reflects 37% across c and 20% along c, a contrast of 18 points by the unrounded values.", "Between 0.5 and 5 eV, a small sphere of it in water absorbs with its most prominent peak at 3.04 eV, where its cross-section for each volume is 36 μm² per μm³ and ε is 0.94 + 4.0i for the polarisation that absorbs most. By 5 eV that cross-section has risen further, to 61. The sphere's plasmon needs ε₁ near −3.5 and a small ε₂.", "From 4.15 eV to 5.26 eV, ε₁ is negative for one polarisation and positive for another, and that is the widest of several such stretches. But to count as hyperbolic it has to be larger in size than ε₂ in both, and no such range is 0.05 eV wide. Within that stretch it comes nearest at 4.52 eV, where ε is −1.2 + 6.0i across c and 3.6 + 5.0i along c."]}, "run_times": {"this_property": ["r²SCAN+rVV10 single point with independent-particle optics (6 atoms, 384 k-points, 192-point k-mesh for the optics, 97 bands, k·p interpolation between the k-points): 72 s on 4 vCPUs (AMD EPYC)."]}}